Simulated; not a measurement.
{"property": "hyperfine couplings of a paramagnetic defect, as ESR and ENDOR would see them", "host": "3C-SiC", "formula": "SiC", "defect": "Ag on a site of Si", "symbol": "Ag_Si", "charge": 0, "spin_S": "3/2", "method": "Every coupling is calculated by DFT, and not measured, in the plane-wave PAW program VASP 6.6.1 (a patched build), with the tensors as in Szász, Hornos, Marsman and Gali (Phys. Rev. B 88, 075202). Each is under its method's name: the screened hybrid HSE06; DD-PBE0, an unscreened hybrid with a share of 1/ε∞ = 0.153 of exact exchange (with ε∞ from r²SCAN in our DFT code); the meta-GGA r²SCAN; or the GGA PBEsol. With less exact exchange a trapped carrier tends to spread further. The cell has 216 sites, on r²SCAN's lattice from our DFT code, with the Γ point alone, a cutoff of 400 eV and the PAW files Ag_sv_GW, C and Si_GW. The starting structure and the spin came from an earlier search over sites, shapes and spins, in r²SCAN and HSE06 in our DFT code. HSE06 relaxed it at that spin, aiming at forces under 0.05 eV/Å. Each method was then made self-consistent at that one structure and spin, from HSE06's orbitals. The contact term includes VASP's perturbative term for the core's polarisation at Ag and C, which VASP finds with a GGA's potential in every method. It leaves out the frozen core's polarisation at Si. No zero-field splitting is given, since this method can't give one for spins on heavier atoms or on separate anions. The calculation is scalar-relativistic, with no spin–orbit coupling, and so has no g shift and no orbital term. It has no vibrations either. Nuclear spins, moments and abundances are from EasySpin's table, after Stone (IAEA INDC(NDS)-0658 and 0650).", "lab_check": "For transition-metal guests' own nuclei, the method missed its check against 28 measured couplings: HSE06's median error in a coupling's size was 39%, with 8 within 30%. DD-PBE0's was 39%, r²SCAN's 51% and PBEsol's 48%. Even the 16 d³ and d⁵ ions of V to Fe, which have little orbital moment, were all too small in size in HSE06, by 30 to 57%. The 5 d⁷ and d⁸ ions of Co, Ni and Cu, whose orbital term is left out, were all too large, by 15 to 216%. For nuclei other than transition-metal guests' own, the method passed its check against 73 measured couplings of 45 centres: HSE06's median error in a coupling's size was 7%, with 65 within 30%. DD-PBE0's was 7%, r²SCAN's 10% and PBEsol's 19%. HSE06's median error in 16 measured quadrupole couplings' sizes was 8%, and 58 of 71 centres had the point group of their source's model. Signs weren't checked, and many of the measured values were read from abstracts or from others' tables. Another 8 measured centres have no finished calculation.", "known_error": "In tests in HSE06 on a few centres, the largest coupling of the atom with the most spin changed by up to 7% in a cell twice as large (5 centres, in SiC, AlN, Si₃N₄ and HfO₂), by up to 3% with a higher cutoff and finer grids (9 centres), and by under 1% when relaxed further (10). In the first two of those tests, weaker couplings changed by up to 11% and 6%. All of those were at the Γ point. For five more centres in smaller cells of InGaZnO₄, In₂O₃ and ZnO, three of them at a mean-value point, the higher cutoff and finer grids changed none by over 4%. In narrower gaps the spin reaches further, and the errors are larger: for Se⁺ in Si, in PBEsol, 512 sites on a mesh changed the nearest Si's coupling by about 20%, and a weaker one by over a factor of two. Each PAW file was tested on a few small radicals or free ions, against all-electron X2C in PySCF in the same functional, with the coupling's operator by our own code. Each isotope below has VASP's error in a for the worst test with s-like spin, and for the worst with pure p or d spin, whose a comes from polarisation alone, where there was such a test. Those errors are percentages of the all-electron HSE06 value, and a positive one lies on the side away from zero. With p or d spin, much of r²SCAN's and PBEsol's difference from HSE06 in a is this error in the core's treatment, so b and the atoms' spins compare the functionals more fairly. The field gradients weren't tested in that way. Quadrupole couplings of B, Zn, Ga, Ge and In may be somewhat off. Searching 47 defects again, with three times the random moves, found a state that was over 0.1 eV lower at 5 of their 154 stable charges (3%), all in oxides.", "definitions": "Couplings are for H = S·A·I, with the state's whole spin S, and include the sign of the isotope's magnetic moment. The isotropic part a is the contact term. The axial part b is half of the dipolar principal value of largest size, so an axial tensor has a + 2b along its axis and a − b across it. At g = 2, 28.0 MHz splits a line by 1 mT. Vzz is the electric field gradient's principal value of largest size, and η is |Vxx − Vyy|/|Vzz|. In the methods other than HSE06, b and Vzz are from the principal values whose axes lie nearest to HSE06's. An atom's spin is the net spin, in electrons, of all the space that is nearer to it than to any other atom, so a vacancy's is shared among its neighbours. The parts by angular momentum are those within its PAW sphere, which misses much of a diffuse orbital and can take in some of a neighbour's. Places are in Å from the defect's middle. They and the axes are in the Cartesian frame of the primitive cell below. A small v is a vacancy.", "notes": ["Another state, with Sz = 1/2, was relaxed too, and in HSE06 lies 0.19 eV above this one. That one has opposed spins, and so is a mixture of spin states, whose own energies usually lie further apart.", "Spin lies in the d shell of Ag. Except in high-spin d⁵ and octahedral d³, the missing orbital term can change its couplings by up to a factor of three, or even their sign.", "No mesh was run in this host to show the one k-point's error. In most centres in 4H-SiC a mesh moves some shell's coupling by over a tenth in PBEsol, so some here are probably as rough."], "structure_in_HSE06": {"in_words": "One Ag lies on a 4-fold site of Si, with 4 C at 2.14 Å.", "atoms_as_element_x_y_z_spin": ["Ag 0.00 0.00 0.00 0.45", "C 1.24 1.24 1.24 0.44", "C 1.24 -1.24 -1.24 0.44", "C -1.24 1.24 -1.24 0.44", "C -1.24 -1.24 1.24 0.44"]}, "spin_on_all_atoms_by_element": {"HSE06": {"Ag": 0.45, "C": 2.37, "Si": 0.18}, "DD-PBE0": {"Ag": 0.46, "C": 2.33, "Si": 0.21}, "r²SCAN": {"Ag": 0.45, "C": 2.38, "Si": 0.17}, "PBEsol": {"C": 2.25, "Si": 0.31}}, "isotopes": {"¹⁰⁷Ag": {"I": "1/2", "γ/2π_MHz/T": -1.731, "natural_abundance_percent": 51.839, "tests_on_radicals": {"with pure d spin": {"all_electron_a_in_HSE06_MHz": 108, "VASP's_error_percent": {"HSE06": 2}}, "with s-like spin": {"all_electron_a_in_HSE06_MHz": -1759, "VASP's_error_percent": {"HSE06": 1, "r²SCAN": 1, "PBEsol": 0}}, "VASP's_error_in_b_in_HSE06_percent": 1}}, "¹³C": {"I": "1/2", "γ/2π_MHz/T": 10.708, "natural_abundance_percent": 1.07, "tests_on_radicals": {"with s-like spin": {"all_electron_a_in_HSE06_MHz": 288, "VASP's_error_percent": {"HSE06": 1, "r²SCAN": 9, "PBEsol": 5}}, "with pure p spin": {"all_electron_a_in_HSE06_MHz": 83.2, "VASP's_error_percent": {"HSE06": 5, "r²SCAN": 40, "PBEsol": 19}}, "VASP's_error_in_b_in_HSE06_percent": 3}}, "²⁹Si": {"I": "1/2", "γ/2π_MHz/T": -8.465, "natural_abundance_percent": 4.6832, "tests_on_radicals": {"with s-like spin": {"all_electron_a_in_HSE06_MHz": -416, "VASP's_error_percent": {"HSE06": 1, "r²SCAN": -5, "PBEsol": 2}}, "with pure p spin": {"all_electron_a_in_HSE06_MHz": -145, "VASP's_error_percent": {"HSE06": 3, "PBEsol": 8}}, "VASP's_error_in_b_in_HSE06_percent": -1}}}, "about_the_shells": "No symmetry was imposed on the runs. The approximate point group has those of the crystal's operations that keep the nearby atoms within 0.07 Å (0.2 Å in a flexible network, if its bonds match), and the main spins and their couplings within 15%, in HSE06 or on a mesh if one was run. Spins and tensors are averaged over it, since the supercell and its k-point often have less symmetry than the defect. Where they split like nuclei by more than that, the group found is too low. A shell is the nuclei of one element that lie about as far from the defect's middle and whose principal values match within about 5% of the largest, by symmetry or by chance. Its values are their mean, and its place, neighbours and axis are those of one of them. Only the defect's own atoms, those with the most spin and the most strongly coupled are given, and none that lies nearly as close to the defect's image in the next cell. The values are for one frozen structure, whose spin can be gathered on fewer atoms than ESR finds. A real centre that hops or tunnels between like distortions shows their average, and one on another of the host's sites may differ.", "approximate_point_group": "Td", "shells": [{"nucleus": "¹⁰⁷Ag", "count": 1, "role": "the defect's own and the one with the most spin in HSE06", "place_Å": "0.00 0.00 0.00", "neighbours": "4 C at 2.14 Å", "spin_on_each_atom": {"HSE06": 0.451, "DD-PBE0": 0.456, "r²SCAN": 0.445, "PBEsol": 0.444}, "spin_in_its_sphere_in_HSE06": {"s": -0.013, "p": 0.081, "d": 0.241, "f": 0.003}, "isotropic_a_MHz": {"DD-PBE0": 41.4, "r²SCAN": 44.7}, "core's_part_of_a_in_HSE06_MHz": 4.36, "axial_b_MHz": {"HSE06": 0.0, "DD-PBE0": 0.0, "r²SCAN": 0.0, "PBEsol": 0.0}}, {"nucleus": "¹³C", "count": 4, "place_Å": "1.24 1.24 1.24", "from_the_nearest_atom_with_the_most_spin_Å": 2.14, "neighbours": "3 Si at 1.85 Å and 1 Ag at 2.14 Å", "spin_on_each_atom": {"HSE06": 0.443, "DD-PBE0": 0.425, "r²SCAN": 0.429, "PBEsol": 0.374}, "spin_in_its_sphere_in_HSE06": {"s": 0.014, "p": 0.238}, "isotropic_a_MHz": {"DD-PBE0": 12.7, "r²SCAN": 22.9}, "core's_part_of_a_in_HSE06_MHz": -16.5, "axial_b_MHz": {"HSE06": 12.9, "DD-PBE0": 12.3, "r²SCAN": 12.9, "PBEsol": 10.3}, "principal_values_in_HSE06_MHz": [40.9, 2.09, 2.09], "axis_of_b_in_HSE06": "0.58 0.58 0.58"}, {"nucleus": "¹³C", "count": 12, "place_Å": "3.29 -1.09 -3.29", "from_the_nearest_atom_with_the_most_spin_Å": 4.78, "neighbours": "4 Si at 1.88 to 1.89 Å", "spin_on_each_atom": {"HSE06": 0.037, "DD-PBE0": 0.038, "r²SCAN": 0.039, "PBEsol": 0.041}, "spin_in_its_sphere_in_HSE06": {"s": 0.003, "p": 0.021}, "isotropic_a_MHz": {"DD-PBE0": 4.74, "r²SCAN": 5.82}, "core's_part_of_a_in_HSE06_MHz": -1.39, "axial_b_MHz": {"HSE06": 1.4, "DD-PBE0": 1.44, "r²SCAN": 1.5, "PBEsol": 1.51}, "principal_values_in_HSE06_MHz": [7.72, 3.52, 3.5], "axis_of_b_in_HSE06": "0.68 -0.29 -0.68"}, {"nucleus": "²⁹Si", "count": 12, "place_Å": "2.20 0.00 -2.20", "from_the_nearest_atom_with_the_most_spin_Å": 3.12, "neighbours": "4 C at 1.85 to 1.89 Å", "spin_on_each_atom": {"HSE06": 0.012, "DD-PBE0": 0.013, "r²SCAN": 0.01, "PBEsol": 0.018}, "spin_in_its_sphere_in_HSE06": {"s": -0.002, "p": -0.005, "d": 0.01}, "isotropic_a_MHz": {"DD-PBE0": 5.2, "r²SCAN": 5.55}, "axial_b_MHz": {"HSE06": -0.22, "DD-PBE0": -0.24, "r²SCAN": -0.22, "PBEsol": -0.26}, "principal_values_in_HSE06_MHz": [6.33, 6.15, 5.59], "axis_of_b_in_HSE06": "0.55 0.63 -0.55"}, {"nucleus": "²⁹Si", "count": 12, "place_Å": "0.00 4.37 4.37", "from_the_nearest_atom_with_the_most_spin_Å": 6.18, "neighbours": "4 C at 1.88 to 1.89 Å", "spin_on_each_atom": {"HSE06": 0.004, "DD-PBE0": 0.004, "r²SCAN": 0.004, "PBEsol": 0.005}, "spin_in_its_sphere_in_HSE06": {"p": 0.002, "d": 0.001}, "isotropic_a_MHz": {"DD-PBE0": -0.66, "r²SCAN": -0.85}, "axial_b_MHz": {"HSE06": -0.34, "DD-PBE0": -0.35, "r²SCAN": -0.36, "PBEsol": -0.39}, "principal_values_in_HSE06_MHz": [-1.32, -0.34, -0.28], "axis_of_b_in_HSE06": "-0.49 0.62 0.62"}, {"nucleus": "²⁹Si", "count": 12, "place_Å": "4.36 -2.18 -2.18", "from_the_nearest_atom_with_the_most_spin_Å": 5.34, "neighbours": "4 C at 1.88 to 1.89 Å", "spin_on_each_atom": {"HSE06": -0.001, "DD-PBE0": -0.001, "r²SCAN": -0.001, "PBEsol": 0.0}, "spin_in_its_sphere_in_HSE06": {"p": -0.001}, "isotropic_a_MHz": {"r²SCAN": 0.84}, "axial_b_MHz": {"HSE06": -0.13, "DD-PBE0": -0.12, "r²SCAN": -0.13, "PBEsol": -0.11}, "principal_values_in_HSE06_MHz": [0.86, 0.79, 0.43], "axis_of_b_in_HSE06": "0.90 -0.30 -0.30"}, {"nucleus": "²⁹Si", "count": 6, "place_Å": "4.36 0.00 0.00", "from_the_nearest_atom_with_the_most_spin_Å": 4.36, "neighbours": "4 C at 1.89 Å", "spin_on_each_atom": {"HSE06": 0.0, "DD-PBE0": 0.0, "r²SCAN": 0.0, "PBEsol": 0.001}, "isotropic_a_MHz": {"HSE06": 0.5, "DD-PBE0": 0.47, "r²SCAN": 0.63}, "axial_b_MHz": {"HSE06": -0.12, "DD-PBE0": -0.11, "r²SCAN": -0.11, "PBEsol": -0.1}, "principal_values_in_HSE06_MHz": [0.66, 0.56, 0.27], "axis_of_b_in_HSE06": "1.00 0.00 0.00"}, {"nucleus": "²⁹Si", "count": 12, "place_Å": "4.36 -2.18 2.18", "from_the_nearest_atom_with_the_most_spin_Å": 5.34, "neighbours": "4 C at 1.89 Å", "spin_on_each_atom": {"HSE06": 0.0, "DD-PBE0": 0.0, "r²SCAN": 0.0, "PBEsol": 0.0}, "isotropic_a_MHz": {"HSE06": 0.5, "DD-PBE0": 0.47, "r²SCAN": 0.51}, "axial_b_MHz": {"HSE06": -0.05, "DD-PBE0": -0.05, "r²SCAN": -0.04, "PBEsol": -0.04}, "principal_values_in_HSE06_MHz": [0.57, 0.52, 0.4]}], "agreement_between_methods": {"about": "Each is against HSE06. The overlap is 1 − Σ|s − s′|/Σ(|s| + |s′|) over all atoms, and is 1 where their spins are the same. The counts and the mean are over the shells above that have a principal value of 5 MHz or more in HSE06, and the mean is of the changes' sizes, in the principal value whose axis lies nearest to that of HSE06's largest.", "DD-PBE0": {"overlap_of_the_atoms'_spins": 0.98, "shells_with_the_same_sign_of_a": "4 of 4", "same_strongest_shell": true, "mean_change_in_the_largest_principal_value_percent": 10}, "r²SCAN": {"overlap_of_the_atoms'_spins": 0.97, "shells_with_the_same_sign_of_a": "4 of 4", "same_strongest_shell": false, "mean_change_in_the_largest_principal_value_percent": 13}, "PBEsol": {"overlap_of_the_atoms'_spins": 0.91, "shells_with_the_same_sign_of_a": "4 of 4", "same_strongest_shell": false, "mean_change_in_the_largest_principal_value_percent": 33}}, "host_crystal": {"space_group": "F-43m", "primitive_cell_Å": ["2.1783 -2.1783 0.0000", "-2.1783 0.0000 -2.1783", "2.1783 2.1783 0.0000"], "supercell_matrix": [[-3, 0, 3], [-3, 0, -3], [-3, -6, -3]], "nearest_image_Å": 13.1}, "run_times": ["a rough start in PBEsol or PBEsol+U, an HSE06 relaxation, and the couplings in HSE06 and then in the three other methods, in VASP (216 atoms): 7,944 s on 16 vCPUs (AMD EPYC).", "a rough start in PBEsol or PBEsol+U and an HSE06 relaxation of the other state, in VASP (216 atoms): 16,022 s on 16 vCPUs (Intel Xeon)."]}